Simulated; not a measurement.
{"reaction": "[Mn(HO₂)₂(H₂O₂)(OH)(H₂O)₂] + e⁻ ⇌ [Mn(HO₂)₃(H₂O)₃]⁻", "what": "Reduction of Mn(III) with 3 × peroxide, at a net charge of 0, to Mn(II), with no proton", "ligand": {"name": "peroxide", "as_a_neutral_molecule": "H₂O₂", "SMILES_without_its_movable_protons,_and_with_its_donors_numbered": "[O-:1][O-:2]"}, "about": "An equilibrium in water at 25 °C and infinite dilution, of the sort that decides what wet etches, cleans and polishes dissolve and keep in solution. A complex here has one central atom, and is given in its lowest form found, with whatever number of bound waters that has. Ions and ligands are crossed to fill series, so many of these species would really precipitate, polymerise or react further, or form too slowly to be seen, and none of that is considered.", "series": ["Reduction of M(III) with 3 × peroxide, at a net charge of 0, to M(II), with no proton", "Reduction of Mn(III) with 3 × L, at a net charge of 0, to Mn(II), with no proton", "Reduction of Mn(III) with n × peroxide, at a net charge of +3 − n, to Mn(II), with no proton", "Reduction of Mn(III) with 3 × peroxide, at a net charge of q, to Mn(II), with no proton"], "method": {"solvent": "There are two models of the water, both inside a continuum. The fuller one gives each solute 12 explicit outer waters, beyond any that are bound to its centre. The other has no outer waters. The continuum has no hydrogen bonds, and hydrates small or highly charged ions too weakly, so without outer waters a reaction that neutralises charge is often too favourable by many powers of ten.", "structures": "The learned potential OrbMol-v2, with a cheap continuum and corrections from DFT, searched the number of bound waters, the donors, the protons' places, the shape and the conformation. The lowest forms were then relaxed in B3LYP-D4 by PySCF, in C-PCM water with SMD's radii, with def2-SVP on H to F, def2-TZVP on heavier atoms (less the main groups' f functions), and diffuse functions on N, chalcogens and halogens. They were ranked by their free energy in ωB97M-V, the main method, less 8 kJ/mol for each bound water, which is our estimate of its gain from outer waters. The lowest was given outer waters, as were any close second and any likely form with one or two more bound waters, which may last only among outer ones. The lowest of those was then taken, by that method and the potential's vibrations, or by DFT's own where those were in doubt. It's used in every method. The model with no outer waters uses the form from which that cluster was begun, which needn't be its own lowest. Except under its clusters, a species is described below as it is with no outer waters.", "outer_waters": "The learned potential searched about 250 arrangements of the outer waters on that form, and B3LYP-D4 relaxed the whole of the likeliest cluster in which the solute keeps its protons and ligands. Its vibrations are from one-sided differences of DFT's forces, less the potential's estimate of their anharmonic error. A solute X has the chemical potential of X(H₂O)₁₂, less that of (H₂O)₁₂ at a twelfth of the liquid's concentration. One minimum so stands for the liquid's many arrangements. Bound waters may come off as it relaxes, which leaves more than 12 outer ones, and those further ones are subtracted at water's own chemical potential. The solute's conformation isn't searched again among the waters, so it may keep an inner hydrogen bond that they would really open. A free ligand, or an ion with only water's ligands, usually has the mean of two or three independent searches. Any CCSD(T) value with outer waters is ωB97M-V's, plus what CCSD(T) changes in the reaction without them, in which each proton is for this counted as H₃O⁺ less H₂O. There is none if a species has another form among the waters.", "free_energies": "All methods share the terms for nuclear motion: a rigid rotor with B3LYP-D4's unscaled harmonic vibrations, from differences of its forces, with Grimme's free-rotor entropy for modes under about 100 cm⁻¹. Small imaginary wavenumbers, which waters' nearly free turns often give, count as real. The terms include the spin's multiplicity and the symmetry number, which for a complex and its clusters is that of its donors on the nearest ideal polyhedron, halved if it's chiral and its ligand isn't. A linear complex has the whole molecule's, if that is larger. Other forms, conformers and orbital degeneracy aren't counted. Solutes are at 1 mol/L, and water is the pure liquid.", "stand_ins": "So it searched again, with a closed-shell element standing in for the centre, for the forms of [Mn(HO₂)₂(H₂O₂)(OH)(H₂O)₂], and for the forms and outer waters of [Mn(HO₂)₃(H₂O)₃]⁻. DFT relaxed both results with the real element, and the second was taken if it was clearly lower or a new form.", "energies": "Final energies are single points by PySCF, in the def2-TZVPD basis with density fitting, in SMD's continuum of water at 25 °C, with SMD18's radii for Br and I and at least 2 Å for each metal. Elements past Kr have def2's scalar-relativistic core potentials, and there is no other relativity, no spin–orbit coupling and no counterpoise correction. The second continuum is C-PCM, with 1.2 times the van der Waals radii (1.32 Å for H, and at least 2.4 Å for metals) and no surface tensions. The values in a vacuum are on the same structures. There most ions with two or more negative charges don't bind their last electrons, which only the basis holds in. Open shells are unrestricted. Several fillings of the centre's open shell were tried where its levels lie close.", "water": "With outer waters, a water molecule's chemical potential is the step from (H₂O)₁₂ to (H₂O)₁₃, by the means of about 16 searches of each. Without them, it's that of one molecule in the continuum, at 55.34 mol/L.", "protons": "With outer waters, the proton's chemical potential is calculated, as the step from (H₂O)₁₂ to H⁺(H₂O)₁₂. Without them it isn't calculated: its hydration free energy is −1112.5 kJ/mol, which Tissandier and colleagues derived from measurements (as given by Kelly, Cramer and Truhlar, J. Phys. Chem. B 111, 408).", "electrons": "The electron is at the standard hydrogen electrode, with H₂ gas at 1 bar calculated in the same method.", "properties": "Charges, spins and Wiberg's bond orders are of ωB97M-V's orbitals in SMD, in intrinsic atomic orbitals that are built on the free atoms' Hartree–Fock orbitals. The frontier levels are that calculation's too, where the lowest empty one is often a diffuse state, and the dipole is about the centre of mass.", "tests": "Of 464 species that were searched again with twice the starts, 13 came out over 14 kJ/mol lower with outer waters, which is 2.5 powers of ten in a constant, and 13 as much higher. The largest fall was 25 kJ/mol. Of 925 searches of outer waters on ions that had several, 1 ended over 25 kJ/mol above their middle one, or the lower of two. Such a stray is left out, but wouldn't be noticed in a complex with a ligand, which nearly always has only one. In 189 reactions with no outer waters, ωB97M-V/def2-QZVPPD was 2.9 kJ/mol from the main method on average (4.2% of their free energies' mean size). In 189 reactions with no outer waters, ωB97M-V by Psi4 was 0.9 kJ/mol from the main method on average (1.3% of their free energies' mean size).", "runs": "The runs below include those on rival forms, whose warnings needn't apply to the forms that are used."}, "results": [{"model": "with 12 outer waters", "equation": "[Mn(HO₂)₂(H₂O₂)(OH)(H₂O)₂] + e⁻ ⇌ [Mn(HO₂)₃(H₂O)₃]⁻", "known_error": "Against 76 potentials that were measured, or follow from measured constants, ωB97M-V's values with 12 outer waters were 0.20 V off on average (34% of their mean size), with a mean error of +0.12. The other methods' average misses were: PBE0-D3(BJ) 0.19, r²SCAN-D4 0.31, CCSD(T) 0.08 (on 12). Between like-charged cases that differ only in the ion or the ligand, the 104 changes were off by 35% of their measured mean size, and 96% of the 83 of 0.2 V or more had the right sign. Within one oxidation state, the 46 changes were off by 14% of their measured mean size, and 100% of the 35 of 0.2 V or more had the right sign. The check of ωB97M-V, whose marks were 0.3 V, 50% and 85%, was passed. For the 5 with this case's charges, the mean error was +0.05, with a standard deviation of 0.33. For the 7 with this ion, the mean error was +0.19, with a standard deviation of 0.16. Too few have this ligand to give an error for those.", "scatter": "Independent searches of one solute's outer waters scatter by about 6 kJ/mol, which here is a standard deviation of about 0.08 in the value.", "standard potential against the hydrogen electrode, in V": {"ωB97M-V": 0.28, "PBE0-D3(BJ)": 0.21, "r²SCAN-D4": -0.37}, "agreement": "The 3 methods differ in sign, and span 0.65, or 232% of ωB97M-V's value. They share the structures and the model of the water, whose errors aren't in that spread."}, {"model": "with no outer waters", "equation": "[Mn(HO₂)₂(H₂O₂)(OH)(H₂O)₂] + e⁻ ⇌ [Mn(HO₂)₃(H₂O)₃]⁻", "known_error": "Against 76 potentials that were measured, or follow from measured constants, ωB97M-V's values with no outer waters were 0.47 V off on average (83% of their mean size), with a mean error of +0.43. The other methods' average misses were: PBE0-D3(BJ) 0.36, r²SCAN-D4 0.27, LC-ωPBE-D3(BJ) 0.44, CCSD(T) 0.29 (on 12). Between like-charged cases that differ only in the ion or the ligand, the 104 changes were off by 29% of their measured mean size, and 99% of the 83 of 0.2 V or more had the right sign. Within one oxidation state, the 46 changes were off by 18% of their measured mean size, and 100% of the 35 of 0.2 V or more had the right sign. The check of ωB97M-V, whose marks were 0.3 V, 50% and 85%, was missed. For the 5 with this case's charges, the mean error was +0.32, with a standard deviation of 0.23. For the 7 with this ion, the mean error was +0.57, with a standard deviation of 0.27. Too few have this ligand to give an error for those.", "standard potential against the hydrogen electrode, in V": {"ωB97M-V": 0.01, "PBE0-D3(BJ)": -0.3, "r²SCAN-D4": -0.78, "LC-ωPBE-D3(BJ)": -0.25}, "agreement": "The 4 methods differ in sign, and span 0.79. They share the structures and the model of the water, whose errors aren't in that spread.", "in_another_continuum": {"ωB97M-V in C-PCM": -0.05}}], "free_energy's_parts_kJ_per_mol, with H₂ as the reductant": {"ωB97M-V energy in a vacuum": 1297.0, "ωB97M-V SMD solvation": -164.7, "the protons' cited hydration": -1112.5, "B3LYP-D4 nuclear motion, with spin and symmetry": -21.2, "total with no outer waters": -1.4, "ωB97M-V change to the model with outer waters": -25.8, "total with 12 outer waters": -27.2}, "species": [{"species": "[Mn(HO₂)₂(H₂O₂)(OH)(H₂O)₂]", "spin": "quintet", "spins_tried": ["quintet"], "ωB97M-V_⟨S²⟩": 6.054, "coordination_number": 6, "shape": "octahedral", "opposite_each_other": ["H₂O and OH", "H₂O and OH of H₂O₂", "O of HO₂ and O of HO₂"], "bonds_to_the_centre": [{"donor": "O of HO₂", "B3LYP-D4_lengths_Å": [1.895, 1.917], "ωB97M-V_bond_orders": [0.51, 0.47]}, {"donor": "OH of H₂O₂", "B3LYP-D4_lengths_Å": [2.516], "ωB97M-V_bond_orders": [0.08]}, {"donor": "OH", "B3LYP-D4_lengths_Å": [1.895], "ωB97M-V_bond_orders": [0.51]}, {"donor": "H₂O", "B3LYP-D4_lengths_Å": [2.04, 2.258], "ωB97M-V_bond_orders": [0.25, 0.15]}], "ωB97M-V_charges_e": {"Mn": 1.63, "H₂O₂": -0.07, "HO₂, on average": -0.61, "H₂O, on average": 0.09, "OH": -0.54}, "ωB97M-V_spin_on_the_centre": 3.9, "the_ligands'_movable_protons_are_on": {"O, bound to the centre": 1, "O": 3}, "most_positive_proton": {"on": "O", "ωB97M-V_charge_e": 0.435, "B3LYP-D4_bond_length_Å": 0.973}, "ωB97M-V_levels_eV": {"highest filled": -9.423, "lowest empty": -0.311}, "ωB97M-V_dipole_D": 11.47, "ωB97M-V_SMD_solvation_energy_kJ_per_mol": -179.8, "B3LYP-D4_zero_point_energy_kJ_per_mol": 327.0, "symmetry_number": 1, "searched": {"relaxations by the learned potential": 440, "constitutions ranked by DFT": 47, "forms that DFT began to relax": 19}, "other_forms": [{"form": "[Mn(HO₂)₃(H₂O)₃]", "spin": "quintet", "shape": "octahedral", "donors": {"O of HO₂": 3, "H₂O": 3}, "the_ligands'_movable_protons_are_on": {"O": 3}, "free_energy_above_it_with_no_outer_waters_kJ_per_mol": {"ωB97M-V": -4.3, "PBE0-D3(BJ)": -3.8, "r²SCAN-D4": -9.6, "LC-ωPBE-D3(BJ)": -2.6}}, {"form": "[Mn(HO₂)₃(H₂O)₂]", "spin": "quintet", "shape": "square pyramidal", "donors": {"O of HO₂": 3, "H₂O": 2}, "the_ligands'_movable_protons_are_on": {"O": 3}, "free_energy_above_it_with_no_outer_waters_kJ_per_mol": {"ωB97M-V": -4.5, "PBE0-D3(BJ)": -9.7, "r²SCAN-D4": -11.5, "LC-ωPBE-D3(BJ)": -10.0}}], "B3LYP-D4_harmonic_wavenumbers_cm⁻¹": "20i 49 68 71 93 110 112 127 137 155 164 182 209 233 239 246 272 296 300 347 359 372 390 410 429 456 516 544 560 568 744 761 838 926 928 946 1320 1335 1341 1483 1571 1587 3008 3561 3707 3718 3722 3752 3756 3789 3833", "B3LYP-D4_atoms_Å": "Mn 0.000 0.000 0.000; O -1.302 -0.357 -2.122; O -0.755 -1.573 -2.678; O 1.256 1.041 -1.007; O 0.998 2.463 -1.004; O -1.220 -1.098 0.948; O -1.871 -0.364 2.005; O 1.137 0.447 1.899; O 0.894 -1.536 -0.658; O -1.192 1.641 0.218; H -0.971 0.327 -2.733; H 0.712 2.630 -1.920; H -1.386 -0.652 2.799; H 0.590 0.642 2.677; H 1.747 1.198 1.820; H 0.800 -2.303 -0.072; H -0.033 -1.754 -1.997; H -1.562 1.749 1.112; H -0.642 2.425 0.001", "forms_compared_with_outer_waters": {"about": "Each is from its own search, and as DFT left it. Their free energies are by ωB97M-V and the learned potential's vibrations, and are unsure by about 10 kJ/mol. ", "forms": [{"form": "[Mn(HO₂)₂(H₂O₂)(OH)(H₂O)₂]", "spin": "quintet", "shape": "octahedral", "donors": {"OH of H₂O₂": 1, "O of HO₂": 2, "H₂O": 2, "OH": 1}, "the_ligands'_movable_protons_are_on": {"O, bound to the centre": 1, "O": 3}, "free_energy_kJ_per_mol": 0}, {"form": "[Mn(HO₂)₃(H₂O)₃]", "spin": "quintet", "shape": "octahedral", "donors": {"O of HO₂": 3, "H₂O": 3}, "the_ligands'_movable_protons_are_on": {"O": 3}, "free_energy_kJ_per_mol": 5}]}, "its_clusters_with_outer_waters": [{"hydrogen_bonds_given_to_the_outer_waters": 7, "hydrogen_bonds_taken_from_them": 8, "ωB97M-V_charge_on_them_e": 0.05, "B3LYP-D4_bonds_to_the_centre_Å": {"O of HO₂": [1.906, 1.916], "OH of H₂O₂": [2.52], "OH": [1.917], "H₂O": [2.007, 2.245]}, "ωB97M-V_chemical_potential_less_that_with_no_outer_waters_kJ_per_mol": -23.1}], "the_first_cluster's_B3LYP-D4_atoms_Å": "Mn 0.000 0.000 0.000; O -1.324 -0.539 -2.076; O -0.505 -1.529 -2.737; O 1.072 1.127 -1.118; O 0.635 2.485 -1.300; O -1.185 -1.174 0.921; O -1.337 -0.967 2.335; O 1.360 0.420 1.736; O 1.052 -1.440 -0.704; O -1.244 1.549 0.284; H -1.174 0.281 -2.625; H 0.145 2.413 -2.164; H -0.514 -1.381 2.709; H 1.441 -0.411 2.261; H 2.275 0.636 1.397; H 1.022 -2.254 -0.159; H 0.224 -1.642 -2.029; H -1.528 1.730 1.239; H -0.795 2.340 -0.083; O 3.699 -1.137 -1.001; H 4.125 -1.994 -0.851; H 2.717 -1.293 -0.892; O 3.006 0.754 -2.960; H 3.502 0.025 -2.537; H 2.275 0.902 -2.307; O 0.684 2.412 3.525; H 0.997 1.736 2.876; H 0.980 3.262 3.167; O -1.884 1.709 2.803; H -1.751 0.734 2.818; H -1.038 2.065 3.167; O 1.014 -0.033 -4.711; H 0.550 -0.701 -4.167; H 1.818 0.186 -4.180; O 3.430 3.098 -1.140; H 3.645 2.491 -1.873; H 2.451 3.118 -1.165; O 3.799 0.998 0.766; H 3.693 1.772 0.169; H 3.891 0.230 0.154; O 1.026 -3.769 0.927; H 0.069 -3.976 0.748; H 1.524 -4.585 0.774; O -1.618 -3.806 0.447; H -1.544 -2.832 0.607; H -1.772 -3.882 -0.523; O -2.011 -3.831 -2.318; H -1.585 -4.568 -2.781; H -1.470 -3.041 -2.548; O 1.079 -2.002 2.968; H 1.346 -2.348 3.832; H 1.157 -2.747 2.319; O -0.686 1.684 -3.500; H -1.313 2.159 -4.067; H -0.059 1.204 -4.104"}, {"species": "[Mn(HO₂)₃(H₂O)₃]⁻", "spin": "sextet", "spins_tried": ["sextet"], "ωB97M-V_⟨S²⟩": 8.753, "coordination_number": 6, "shape": "distorted octahedral", "opposite_each_other": ["H₂O and H₂O", "H₂O and O of HO₂", "O of HO₂ and OH of HO₂"], "bonds_to_the_centre": [{"donor": "O of HO₂", "B3LYP-D4_lengths_Å": [2.081, 2.092], "ωB97M-V_bond_orders": [0.27, 0.26]}, {"donor": "OH of HO₂", "B3LYP-D4_lengths_Å": [2.405], "ωB97M-V_bond_orders": [0.1]}, {"donor": "H₂O", "B3LYP-D4_lengths_Å": [2.271, 2.293, 2.322], "ωB97M-V_bond_orders": [0.14, 0.13, 0.12]}], "ωB97M-V_charges_e": {"Mn": 1.41, "HO₂, on average": -0.78, "H₂O, on average": -0.02}, "ωB97M-V_spin_on_the_centre": 4.76, "the_ligands'_movable_protons_are_on": {"O": 2, "O, bound to the centre": 1}, "most_positive_proton": {"on": "O", "ωB97M-V_charge_e": 0.418, "B3LYP-D4_bond_length_Å": 0.97}, "ωB97M-V_levels_eV": {"highest filled": -7.896, "lowest empty": 0.818}, "ωB97M-V_dipole_D": 6.98, "ωB97M-V_SMD_solvation_energy_kJ_per_mol": -344.5, "B3LYP-D4_zero_point_energy_kJ_per_mol": 321.8, "symmetry_number": 1, "searched": {"relaxations by the learned potential": 1320, "constitutions ranked by DFT": 141, "forms that DFT began to relax": 35}, "other_forms": [{"form": "[Mn(HO₂)₃(H₂O)₂]⁻", "spin": "sextet", "shape": "trigonal bipyramidal", "donors": {"O of HO₂": 3, "H₂O": 2}, "the_ligands'_movable_protons_are_on": {"O": 3}, "free_energy_above_it_with_no_outer_waters_kJ_per_mol": {"ωB97M-V": -9.2, "PBE0-D3(BJ)": -10.6, "r²SCAN-D4": -3.0, "LC-ωPBE-D3(BJ)": -14.1}}, {"form": "[Mn(HO₂)₂(H₂O₂)(OH)(H₂O)]⁻", "spin": "sextet", "shape": "trigonal bipyramidal", "donors": {"O of HO₂": 2, "OH of H₂O₂": 1, "OH": 1, "H₂O": 1}, "the_ligands'_movable_protons_are_on": {"O": 3, "O, bound to the centre": 1}, "free_energy_above_it_with_no_outer_waters_kJ_per_mol": {"ωB97M-V": -8.8, "PBE0-D3(BJ)": -14.3, "r²SCAN-D4": -8.3, "LC-ωPBE-D3(BJ)": -17.8}}], "B3LYP-D4_harmonic_wavenumbers_cm⁻¹": "42 49 62 74 104 110 125 144 152 160 164 188 212 221 223 236 251 279 299 328 350 361 383 404 415 429 455 556 604 676 817 880 886 888 962 1069 1255 1268 1397 1587 1595 1616 2833 2938 3395 3444 3738 3747 3810 3811 3811", "B3LYP-D4_atoms_Å": "Mn 0.000 0.000 0.000; O 2.928 0.310 -0.022; O 1.736 1.046 -0.471; O 1.782 -1.533 1.672; O 0.777 -1.835 0.635; O -2.958 -0.113 -0.851; O -2.266 -0.753 0.285; O 0.027 0.440 2.280; O -0.736 -0.598 -2.064; O -1.330 1.835 -0.349; H 3.421 0.987 0.471; H 2.403 -0.946 1.175; H -2.365 -1.703 0.104; H 0.745 -0.221 2.430; H 0.409 1.296 2.528; H -0.497 0.020 -2.771; H -1.710 -0.413 -1.843; H -1.558 2.322 0.457; H -2.140 1.272 -0.578", "forms_compared_with_outer_waters": {"about": "Each is from its own search, and as DFT left it. Their free energies are by ωB97M-V and the learned potential's vibrations, and are unsure by about 10 kJ/mol. ", "forms": [{"form": "[Mn(HO₂)₃(H₂O)₃]⁻", "spin": "sextet", "shape": "octahedral", "donors": {"O of HO₂": 2, "OH of HO₂": 1, "H₂O": 3}, "the_ligands'_movable_protons_are_on": {"O": 2, "O, bound to the centre": 1}, "free_energy_kJ_per_mol": 0}, {"form": "[Mn(HO₂)₃(H₂O)₂]⁻", "spin": "sextet", "shape": "trigonal bipyramidal", "donors": {"O of HO₂": 3, "H₂O": 2}, "the_ligands'_movable_protons_are_on": {"O": 3}, "free_energy_kJ_per_mol": 4}, {"form": "[Mn(HO₂)₂(H₂O₂)(OH)(H₂O)]⁻", "spin": "sextet", "shape": "trigonal bipyramidal", "donors": {"O of HO₂": 2, "OH of H₂O₂": 1, "OH": 1, "H₂O": 1}, "the_ligands'_movable_protons_are_on": {"O": 3, "O, bound to the centre": 1}, "free_energy_kJ_per_mol": 20}, {"form": "[Mn(HO₂)₃(H₂O)₃]⁻", "spin": "sextet", "shape": "octahedral", "donors": {"O of HO₂": 3, "H₂O": 3}, "the_ligands'_movable_protons_are_on": {"O": 3}, "free_energy_kJ_per_mol": 21}]}, "its_clusters_with_outer_waters": [{"hydrogen_bonds_given_to_the_outer_waters": 6, "hydrogen_bonds_taken_from_them": 8, "ωB97M-V_charge_on_them_e": -0.27, "B3LYP-D4_bonds_to_the_centre_Å": {"O of HO₂": [2.135, 2.157], "OH of HO₂": [2.268], "H₂O": [2.244, 2.261, 2.275]}, "ωB97M-V_chemical_potential_less_that_with_no_outer_waters_kJ_per_mol": -56.0}], "the_first_cluster's_B3LYP-D4_atoms_Å": "Mn 0.000 0.000 0.000; O 2.974 0.571 0.225; O 1.757 1.224 -0.255; O 1.878 -1.355 1.836; O 1.049 -1.728 0.687; O -3.120 -0.103 -0.535; O -2.090 -0.862 0.177; O -0.205 0.429 2.225; O 0.082 -0.757 -2.111; O -1.287 1.724 -0.695; H 3.520 1.325 0.565; H 2.463 -0.669 1.426; H -2.252 -1.820 -0.073; H 0.567 -0.098 2.516; H -0.045 1.356 2.525; H 0.675 -0.132 -2.592; H -0.802 -0.704 -2.548; H -1.508 2.400 -0.003; H -2.121 1.154 -0.750; O -2.502 -0.762 -2.968; H -2.832 -0.477 -2.049; H -2.865 -0.130 -3.606; O 1.783 1.273 -2.929; H 1.879 1.308 -1.935; H 1.037 1.889 -3.105; O -0.057 -4.084 0.939; H 0.537 -4.714 0.504; H 0.415 -3.193 0.883; O 0.090 3.072 2.835; H 0.739 3.376 2.146; H 0.395 3.425 3.684; O -2.198 3.368 1.281; H -1.501 3.300 1.969; H -2.863 2.670 1.495; O -0.580 2.779 -3.113; H -0.508 3.740 -3.014; H -0.877 2.450 -2.227; O 1.747 3.608 0.791; H 1.465 4.261 0.134; H 1.697 2.702 0.335; O -3.973 1.271 1.567; H -3.729 0.739 0.750; H -4.906 1.502 1.455; O -2.316 -3.475 -3.136; H -2.397 -2.490 -3.182; H -1.436 -3.670 -3.493; O 4.348 2.789 1.116; H 3.507 3.302 1.089; H 4.587 2.740 2.054; O -2.391 -3.442 -0.356; H -2.300 -3.552 -1.331; H -1.543 -3.762 0.041; O 3.055 -2.016 -1.104; H 3.391 -1.113 -0.970; H 2.270 -2.020 -0.494"}], "run_times": ["a search by a learned potential (OrbMol-v2, with a cheap continuum), with single points and forces by B3LYP-D4 in C-PCM water in PySCF, 3 runs (19 to 22 atoms): 322 to 600 s each on 16 vCPUs (AMD EPYC).", "relaxation of the likeliest forms by B3LYP-D4 in C-PCM water, in PySCF, 6 runs (16 to 19 atoms): 281 to 1,532 s each on 8 vCPUs (AMD EPYC, Intel Xeon).", "a search by a learned potential (OrbMol-v2, with a cheap continuum and a closed-shell stand-in for the centre), with single points and forces by B3LYP-D4 in C-PCM water in PySCF, 3 runs (19 to 22 atoms): 273 to 510 s each on 16 vCPUs (AMD EPYC).", "a search by a learned potential (OrbMol-v2, with a cheap continuum), with single points by B3LYP-D4 in C-PCM water in PySCF (3 atoms): 18 s on 8 vCPUs (AMD EPYC).", "relaxation of the likeliest forms by B3LYP-D4 in C-PCM water, in PySCF (3 atoms): 17 s on 4 vCPUs (AMD EPYC).", "vibrations by B3LYP-D4 in C-PCM water, in PySCF, 2 runs (2 to 3 atoms): 5 to 7 s each on 4 vCPUs (AMD EPYC).", "def2-TZVPD single points in PySCF, in four functionals in SMD water, and in ωB97M-V also in C-PCM and a vacuum, 20 runs (2 to 19 atoms): 5 to 1,146 s each on 4 vCPUs (AMD EPYC, Intel Xeon).", "vibrations by B3LYP-D4 in C-PCM water, in PySCF, 6 runs (16 to 19 atoms): 228 to 523 s each on 16 vCPUs (AMD EPYC).", "a search of outer waters by a learned potential (OrbMol-v2, with a cheap continuum), 6 runs (52 to 55 atoms): 479 to 1,338 s each on 32 vCPUs (AMD EPYC, Intel Xeon).", "relaxation with outer waters by B3LYP-D4 in C-PCM water, in PySCF, 10 runs (52 to 55 atoms): 1,093 to 1,951 s each on 16 vCPUs (AMD EPYC, Intel Xeon).", "def2-TZVPD single points in PySCF, in three functionals in SMD water, 4 runs (55 atoms): 1,109 to 1,254 s each on 32 vCPUs (AMD EPYC, Intel Xeon).", "vibrations with outer waters by B3LYP-D4 in C-PCM water, in PySCF, 8 runs (55 atoms): 1,580 to 2,986 s each on 32 vCPUs (AMD EPYC).", "a search by a learned potential (OrbMol-v2, with a cheap continuum), with single points by B3LYP-D4 in C-PCM water in PySCF (22 atoms): 274 s on 16 vCPUs (AMD EPYC).", "relaxation of the likeliest forms by B3LYP-D4 in C-PCM water, in PySCF, 2 runs (22 atoms): 267 to 427 s each on 16 vCPUs (AMD EPYC).", "a search by a learned potential (OrbMol-v2, with a cheap continuum and a closed-shell stand-in for the centre), with single points by B3LYP-D4 in C-PCM water in PySCF (16 atoms): 176 s on 16 vCPUs (Intel Xeon).", "a search for forms with more bound waters by a learned potential (OrbMol-v2, with a cheap continuum), with single points by B3LYP-D4 in C-PCM water in PySCF (19 atoms): 67 s on 8 vCPUs (AMD EPYC).", "a search of outer waters by a learned potential (OrbMol-v2, with a cheap continuum), with a closed-shell stand-in for the centre, 4 runs (52 to 55 atoms): 1,143 to 1,762 s each on 32 vCPUs (AMD EPYC, Intel Xeon).", "def2-TZVPD single points in PySCF, in three functionals in SMD water, 2 runs (52 atoms): 1,259 to 1,370 s each on 16 vCPUs (AMD EPYC, Intel Xeon).", "relaxation by B3LYP-D4 in C-PCM water, in PySCF (2 atoms): 17 s on 4 vCPUs (AMD EPYC)."]}